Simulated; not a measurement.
{"formula": "Na2Re3S6", "space_group": "C2/c", "property": "elastic stiffness", "method": {"name": "r²SCAN, from the stresses under strains of about 1% with the atoms relaxed, at 0 K", "program": "dft", "known_error": "In our tests of r²SCAN on semiconductors and insulators without moments, the bulk modulus was typically 6% from the measured one (167 crystals), and the shear modulus 4%, mostly too high (57)."}, "notes": ["The constants are the independent ones, in Voigt's notation, with x along a and y in the plane of a and b.", "The first three moduli are a polycrystal's, as Hill's means of Reuss's and Voigt's bounds, and they give the sound speeds and the Debye temperature. The hydrostatic bulk modulus is a single crystal's, in the limit of zero pressure. The minimum conductivity is Cahill's estimate of what vibrations alone would carry in the same solid fully disordered, at high temperature, and isn't the crystal's.", "An elastically stable crystal can still have unstable vibrations.", "The values leave out spin–orbit coupling.", "The remaining notes are on the crystal's structure and ground state.", "The gap in r²SCAN is typically 20 to 30% too narrow, by our tests."], "values": {"bulk_modulus_GPa": 40.2, "shear_modulus_GPa": 23.6, "young_modulus_GPa": 59.2, "poisson_ratio": 0.25, "elastically_stable": true, "elastic_constants_GPa": {"C11": 74.8, "C12": 22.7, "C13": 12.5, "C22": 72.2, "C23": 36.1, "C33": 75.3, "C44": 37.4, "C55": 15.3, "C66": 21.9, "C15": -2.8, "C25": 0.1, "C35": -0.9, "C46": -0.2}, "density_g_per_cm3": 5.96, "hydrostatic_bulk_modulus_GPa": 39.9, "bulk_modulus_bounds_GPa": [39.9, 40.5], "shear_modulus_bounds_GPa": [22.2, 25.0], "universal_anisotropy_index": 0.65, "bulk_over_shear_modulus": 1.71, "young_moduli_along_x_y_z_GPa": [67.1, 51.0, 57.2], "linear_compressibilities_along_x_y_z_per_TPa": [10.1, 6.39, 8.57], "longitudinal_sound_speed_km_per_s": 3.47, "transverse_sound_speed_km_per_s": 1.99, "mean_sound_speed_km_per_s": 2.21, "debye_temperature_K": 242, "minimum_lattice_thermal_conductivity_W_per_m_K": 0.56}, "structure": {"cell": {"a": 15.911, "b": 9.674, "c": 11.563, "beta": 93.12}, "sites": [["Na", "4e", 0, 0.089, 0.25], ["Na", "4e", 0, 0.7163, 0.25], ["Na", "8f", 0.1262, 0.2634, 0.0037], ["Re", "8f", 0.1566, 0.3562, 0.468], ["Re", "8f", 0.2024, 0.1075, 0.4118], ["Re", "8f", 0.2021, 0.1798, 0.6299], ["S", "8f", 0.0331, 0.499, 0.4237], ["S", "8f", 0.0727, 0.1553, 0.5081], ["S", "8f", 0.1345, 0.0891, 0.8021], ["S", "8f", 0.1625, 0.2799, 0.2694], ["S", "8f", 0.1628, 0.4129, 0.6695], ["S", "8f", 0.2523, 0.4554, 0.9316]], "relaxed_in": "r²SCAN", "starting_structure": "a measured one from the Crystallography Open Database"}, "ground_state": {"method": "r²SCAN", "program": "dft", "energy_above_hull_meV_per_atom": 0, "magnetic_order": "none"}, "run_times": {"this_property": ["r²SCAN relaxation in a fixed cell for the elastic constants, 9 runs (44 atoms, 30 k-points): from 54 s (7 steps) to 2.1 min (6 steps) on 16 vCPUs (Intel Xeon), summing to 13 min."]}}